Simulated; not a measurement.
{"formula": "Ca3Co4P4", "space_group": "I-43m", "property": "orbital make-up of the electronic states", "method": {"name": "r²SCAN, with Löwdin's projections of the states", "program": "our DFT code", "known_error": "In our tests on 61 crystals, our DFT code and VASP agreed within 0.05 eV on a centre and 1 point on a share nine times in ten, but another choice of orbitals often changes a share by 10 to 60% of itself, and typically moves a centre by 0.1 eV, or by 0.3 for an early metal's d and 0.7 for a metal's p."}, "notes": ["Our DFT code projects the states on free atoms' orbitals, made orthogonal by Löwdin's method, and our own script averages over energy, so counts and shares are approximate.", "A shell's centre is the mean energy of the middle 80% of its filled states, over all its element's atoms, and its marks are the means around their 10% and 90% points. Its count includes its share of the bonds, so a formally empty shell has one too.", "Energies are from the Fermi level, and states are counted down to −12 eV, or −17 for P 3p. A shell may have gaps between its marks, so its centre is a mean and needn't be a level. Weight in a distant band can pull a mark far out, and the centre too.", "Densities of states are of both spins, and are converged to about 5%, except beside narrow peaks and in dips. Those at the Fermi level are averaged over about 0.1 eV, so beside a steep edge they take in its tail.", "The rest of the states lies in shells that aren't named, such as most elements' outer s, or in no orbital, as between the atoms. Most metals' empty p shells aren't projected on, so their neighbours' counts and shares take in part of that weight.", "The empty d shell of Ca is projected on for the shares, and not for the counts.", "The d shell of Ca is wide enough to take in part of the neighbours' states, so its weight at the Fermi level can be too high.", "The remaining notes are on the crystal's structure and ground state.", "r²SCAN puts the magnetic metals Cr, Fe and Co too low in energy beside many of their compounds, so one that has been made can seem unstable, most of all where that element is among its competing phases.", "r²SCAN can give a metal moments that are too large, or that the real one lacks, and can choose the wrong order."], "caution": "The crystal's structure or ground state is in some doubt; see the notes after the results.", "values": {"filled_shells": {"Co 3d": {"electrons_per_atom": 8.0, "centre_eV": -2.17, "lower_mark_eV": -4.5, "upper_mark_eV": -0.7}, "P 3p": {"electrons_per_atom": 4.1, "centre_eV": -4.33, "lower_mark_eV": -6.0, "upper_mark_eV": -1.7}}, "states_at_the_fermi_level_per_eV_per_atom": 0.29, "mean_states_per_eV_per_atom_in_ranges_from_the_fermi_level": {"−1.5 to 0 eV": 0.78, "−0.3 to 0 eV": 0.44, "0 to 0.3 eV": 0.19, "0 to 1.5 eV": 0.5}, "shares_at_the_fermi_level_percent": {"Co 3d": 55, "P 3p": 25, "Ca 3d": 12, "the rest": 7}, "states_at_the_fermi_level_per_eV_per_atom_of_its_element": {"Ca 3d": 0.13, "Co 3d": 0.44, "P 3p": 0.2}}, "structure": {"cell": {"a": 6.967}, "sites": [["Ca", "6b", 0, 0.5, 0.5], ["Co", "8c", 0.1343, 0.1343, 0.1343], ["P", "8c", 0.315, 0.315, 0.315]], "relaxed_in": "r²SCAN", "starting_structure": "a calculated one from the Alexandria database"}, "ground_state": {"method": "r²SCAN", "program": "our DFT code", "energy_above_hull_meV_per_atom": 42, "magnetic_order": "ferromagnetic", "kind_of_order_is_decided_in_this_method": false}, "notes_on_the_results": {"notes": ["Within 1.5 eV of the Fermi level the density of states, per eV and atom and averaged over about 0.1 eV, is highest (1.44) at the lower end of that range. Within 1.5 eV of the Fermi level it is lowest (0.14) at +0.30 eV.", "The remaining notes are on the crystal's structure and ground state.", "The magnetic order is undecided, since the lowest states are too close to rank with confidence."]}, "run_times": {"this_property": ["Our DFT code, r²SCAN single point with density of states, 2 runs (11 atoms, 7×7×7 k-mesh, 13×13×13 k-mesh for the density of states, spin-polarised): 36 to 39 s each on 16 vCPUs (AMD EPYC).", "Of these, the runs added for the analysis of the shells (methods run: r²SCAN) used 9.6 vCPU-minutes.", "Of these, the runs added for the analysis of the Fermi level (methods run: r²SCAN) used 10 vCPU-minutes.", "A calculation may also rest on runs that weren't added for it."]}}